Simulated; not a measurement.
{"formula": "DyCuSi", "space_group": "P6_3/mmc", "property": "band gap", "method": {"name": "HSE06, without phonons or spin–orbit coupling", "program": "our DFT code", "known_error": "In our tests HSE06 closed several narrow gaps, of up to 0.3 eV, and an optical one of 0.75 eV. A zero can also be false where the real crystal has a lower symmetry."}, "notes": ["The remaining notes are on the crystal's structure and ground state.", "Dy is calculated as trivalent, with its 4f electrons held in the core, so their moment and levels are left out. Its PAW file is pslibrary's, regenerated with an added f projector that was set by agreement with VASP."], "caution": "The crystal's structure or ground state is in some doubt; see the notes after the results.", "structure": {"cell": {"a": 4.105, "c": 7.566}, "sites": [["Dy", "2a", 0, 0, 0], ["Cu", "2c", "1/3", "2/3", 0.25], ["Si", "2d", "1/3", "2/3", 0.75]], "relaxed_in": "r²SCAN", "starting_structure": "a measured one from the Crystallography Open Database"}, "values": {"band_gap_eV": 0.0}, "ground_state": {"method": "r²SCAN", "program": "our DFT code", "energy_above_hull_meV_per_atom": 0, "band_gap_eV": 0.0, "magnetic_order_without_4f_moments": "none"}, "notes_on_the_results": {"notes": ["The remaining notes are on the crystal's structure and ground state.", "Learned potentials relaxed some other structures of this formula and put them higher, and DFT didn't calculate them, so one may still be lower."]}, "run_times": {"this_property": ["Our DFT code, HSE06 single point with band energies (6 atoms, 196 k-points, bands at 4 k-points): 69 s on 16 vCPUs (AMD EPYC)."]}}